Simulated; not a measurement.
{"formula": "Sr2Ag3ZnGe4", "space_group": "P-4m2", "property": "orbital make-up of the electronic states", "method": {"name": "r²SCAN, with Löwdin's projections of the states", "program": "our DFT code", "known_error": "In our tests on 61 crystals, our DFT code and VASP agreed within 0.05 eV on a centre and 1 point on a share nine times in ten, but another choice of orbitals often changes a share by 10 to 60% of itself, and typically moves a centre by 0.1 eV, or by 0.3 for an early metal's d and 0.7 for a metal's p."}, "notes": ["Our DFT code projects the states on free atoms' orbitals, made orthogonal by Löwdin's method, and our own script averages over energy, so counts and shares are approximate.", "A shell's centre is the mean energy of the middle 80% of its filled states, over all its element's atoms, and its marks are the means around their 10% and 90% points. Its count includes its share of the bonds, so a formally empty shell has one too.", "In our tests against measurement (in arXiv:1505.05245 and arXiv:2007.11150), r²SCAN put the d states of Zn and Cd 1.6 to 3.2 eV too high.", "Energies are from the Fermi level, and states are counted down to −12 eV, or −17 for Zn 3d, Ge 4s and Ge 4p. A shell may have gaps between its marks, so its centre is a mean and needn't be a level. Weight in a distant band can pull a mark far out, and the centre too.", "Densities of states are of both spins, and are converged to about 5%, except beside narrow peaks and in dips. Those at the Fermi level are averaged over about 0.1 eV, so beside a steep edge they take in its tail.", "The rest of the states lies in shells that aren't named, such as most elements' outer s, or in no orbital, as between the atoms. Most metals' empty p shells aren't projected on, so their neighbours' counts and shares take in part of that weight.", "The empty d shell of Sr is projected on for the shares, and not for the counts.", "The d shell of Sr is wide enough to take in part of the neighbours' states, so its weight at the Fermi level can be too high."], "structure": {"cell": {"a": 4.386, "c": 11.121}, "sites": [["Sr", "2g", 0, 0.5, 0.2458], ["Ag", "1a", 0, 0, 0], ["Ag", "2g", 0, 0.5, 0.637], ["Zn", "1b", 0.5, 0.5, 0], ["Ge", "1c", 0.5, 0.5, 0.5], ["Ge", "1d", 0, 0, 0.5], ["Ge", "2g", 0, 0.5, 0.8689]], "relaxed_in": "r²SCAN", "starting_structure": "a calculated one from the Alexandria database"}, "values": {"filled_shells": {"Ag 4d": {"electrons_per_atom": 9.8, "centre_eV": -5.3, "lower_mark_eV": -6.0, "upper_mark_eV": -4.1}, "Zn 3d": {"electrons_per_atom": 10.0, "centre_eV": -7.36, "lower_mark_eV": -7.5, "upper_mark_eV": -7.2}, "Ge 4s": {"electrons_per_atom": 1.7, "centre_eV": -8.33, "lower_mark_eV": -10.2, "upper_mark_eV": -2.8}, "Ge 4p": {"electrons_per_atom": 3.4, "centre_eV": -2.59, "lower_mark_eV": -6.1, "upper_mark_eV": -0.5}}, "states_at_the_fermi_level_per_eV_per_atom": 0.34, "mean_states_per_eV_per_atom_in_ranges_from_the_fermi_level": {"−1.5 to 0 eV": 0.46, "−0.3 to 0 eV": 0.33, "0 to 0.3 eV": 0.35, "0 to 1.5 eV": 0.25}, "shares_at_the_fermi_level_percent": {"Ge 4p": 62, "Sr 4d": 16, "Ag 4d": 8, "Ge 4s": 6, "the rest": 8}, "states_at_the_fermi_level_per_eV_per_atom_of_its_element": {"Sr 4d": 0.27, "Ag 4d": 0.094, "Zn 3d": 0.014, "Ge 4s": 0.048, "Ge 4p": 0.53}}, "ground_state": {"method": "r²SCAN", "program": "our DFT code", "energy_above_hull_meV_per_atom": 72, "magnetic_order": "none"}, "notes_on_the_results": {"notes": ["Within 1.5 eV of the Fermi level the density of states, per eV and atom and averaged over about 0.1 eV, is highest (0.56) at −1.30 eV. It stays above half of that from −2.93 to +0.58 eV, which reaches beyond those 1.5 eV. Within 1.5 eV of the Fermi level it is lowest (0.12) at +1.45 eV."]}, "run_times": {"this_property": ["Our DFT code, r²SCAN single point with density of states, 2 runs (10 atoms, 256 k-points, 1,350-point k-mesh for the density of states): 38 to 45 s each on 16 vCPUs (AMD EPYC).", "Of these, the runs added for the analysis of the shells (methods run: r²SCAN) used 12 vCPU-minutes.", "Of these, the runs added for the analysis of the Fermi level (methods run: r²SCAN) used 10 vCPU-minutes.", "A calculation may also rest on runs that weren't added for it."]}}